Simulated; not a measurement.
{"formula": "Na2ScInSe4", "space_group": "P2/m", "property": "orbital make-up of the electronic states", "method": {"name": "r²SCAN, with Löwdin's projections of the states", "program": "our DFT code", "known_error": "In our tests on 61 crystals, our DFT code and VASP agreed within 0.05 eV on a centre and 1 point on a share nine times in ten, but another choice of orbitals often changes a share by 10 to 60% of itself, and typically moves a centre by 0.1 eV, or by 0.3 for an early metal's d and 0.7 for a metal's p."}, "notes": ["Our DFT code projects the states on free atoms' orbitals, made orthogonal by Löwdin's method, and our own script averages over energy, so counts and shares are approximate.", "A shell's centre is the mean energy of the middle 80% of its filled states, over all its element's atoms, and its marks are the means around their 10% and 90% points. Its count includes its share of the bonds, so a formally empty shell has one too.", "Energies are from the valence-band top, and states are counted down to −17 eV. A shell may have gaps between its marks, so its centre is a mean and needn't be a level. Weight in a distant band can pull a mark far out, and the centre too.", "The shares of the highest filled and the lowest empty state are means over any states that are degenerate with them. Those within 0.3 eV can differ, since a flatter band nearby can outweigh that state.", "The rest of the states lies in shells that aren't named, such as most elements' outer s, or in no orbital, as between the atoms. Most metals' empty p shells aren't projected on, so their neighbours' counts and shares take in part of that weight.", "The d shell of Sc is wide enough to take in part of the neighbours' states, so its weight in the filled states can be too high.", "These states are calculated without spin–orbit coupling, which would split In 5p and Se 4p."], "values": {"filled_shells": {"Sc 3d": {"electrons_per_atom": 1.5, "centre_eV": null, "lower_mark_eV": null, "upper_mark_eV": -0.9}, "In 5s": {"electrons_per_atom": 1.0, "centre_eV": -5.58, "lower_mark_eV": -11.7, "upper_mark_eV": -4.2}, "In 5p": {"electrons_per_atom": 1.6, "centre_eV": null, "lower_mark_eV": null, "upper_mark_eV": -1.6}, "Se 4p": {"electrons_per_atom": 4.9, "centre_eV": -1.76, "lower_mark_eV": -3.7, "upper_mark_eV": -0.5}}, "shares_within_0.3_eV_of_the_valence_band_top_percent": {"Se 4p": 96, "Sc 3d": 1, "In 5p": 1, "the rest": 2}, "shares_within_0.3_eV_of_the_conduction_band_bottom_percent": {"In 5s": 40, "Sc 3d": 29, "Se 4p": 20, "In 5p": 1, "the rest": 10}, "shares_of_the_highest_filled_state_percent": {"Se 4p": 97, "In 5p": 2, "the rest": 1}, "shares_of_the_lowest_empty_state_percent": {"In 5s": 43, "Sc 3d": 21, "Se 4p": 21, "the rest": 14}}, "structure": {"cell": {"a": 6.898, "b": 3.955, "c": 7.301, "beta": 108.6}, "sites": [["Na", "1a", 0, 0, 0], ["Na", "1e", 0.5, 0.5, 0], ["Sc", "1f", 0, 0.5, 0.5], ["In", "1g", 0.5, 0, 0.5], ["Se", "2m", 0.234, 0, 0.7219], ["Se", "2n", 0.2583, 0.5, 0.2795]], "relaxed_in": "r²SCAN", "starting_structure": "a calculated one from the Alexandria database"}, "ground_state": {"method": "r²SCAN", "program": "our DFT code", "energy_above_hull_meV_per_atom": 17, "magnetic_order": "none"}, "notes_on_the_results": {"notes": ["Part of Sc 3d lies far down, among the s bands, which pull its lower mark down to −8.0 eV, and can pull its centre too, which comes out at −2.05 eV, so neither is given as a value.", "Part of In 5p lies far down, among the s bands, which pull its lower mark down to −12.2 eV, and can pull its centre too, which comes out at −5.51 eV, so neither is given as a value.", "The remaining notes are on the crystal's structure and ground state.", "At its size, the gap in r²SCAN is typically 20 to 40% too narrow, by our tests, and can be under half the real one."]}, "run_times": {"this_property": ["Our DFT code, r²SCAN single point with density of states (8 atoms, 112 k-points, 1,008-point k-mesh for the density of states): 32 s on 16 vCPUs (Intel Xeon)."]}}